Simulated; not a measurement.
{"material": "amorphous Al₀.₅Mg₀.₅O₁.₀₇N₀.₁₂ on 4H-SiC", "family": "amorphous insulators on GaN and silicon carbide", "design": {"channel": "4H-SiC", "host": "Al", "guest": "Mg", "share": 0.5, "nitrogen": 0.1}, "what": "one periodic stack of amorphous Al₀.₅Mg₀.₅O₁.₀₇N₀.₁₂ and 4H-SiC(0001), with two interfaces", "formula": "Al28Mg28C120H24N8O70Si120", "method": "Quenched from the melt with the learned potential PET-MAD, and partly relaxed in r²SCAN with the channel's inner planes held. The barriers use this stack's line-up, HSE06 edges for the channel, and dielectric-dependent PBE0 edges for the vibrating glass. The channel is two mirrored halves, whose backs are capped with hydrogen and face each other across a gap.", "check_against_measurements": {"summary": "Barriers for holes were compared with 18 photoemission values from three groups, mostly of simple oxides on GaN. A change of insulator within one group's values was 0.63 eV off, against 1.03 eV for predicting no change, but among the metal oxides alone it was hardly better than predicting no change. Barriers for electrons failed the same check (1.6 eV off, no better than no change), and oxynitrides, the interface's own dipole and the other properties are unchecked.", "properties": {"barrier for holes": {"bar": "missed, with an error in a change of 0.63 eV, where 0.5 was allowed and predicting no change gives 1.03", "least_change_taken_as_resolved": "0.65 eV"}}, "failed": {"barrier for electrons": "an error in a change of 1.63 eV, against a bar of 0.50 and 1.60 for predicting no change"}}, "known_limit": "Against 12 measured cases on GaN and SiC, ten of this method's conduction edges were within about 0.8 eV, as often high as low. MgO's was about 3 eV too low, and that of an oxide of Al and Ti 1.5 eV too high. So a change in the barrier for electrons between insulators was no better than predicting none.", "caveats": ["By our own rule, a cell is partly crystallised if its cations' strongest Bragg peak is over half a perfect crystal's. Glassy ones have 0.15 to 0.4 of it, and some lie between.", "The hybrid's gaps of these glasses can miss those of real films by about 2 eV either way. Silica's is 9.9 eV against a measured 8.9 (Afanas'ev and Stesmans, 2000), and MgO's barriers on GaN are 2.3 eV for holes and 0.1 for electrons, against a measured 1.2 and 2.8 (Supardan and colleagues, 2019)."], "why_null": "On GaN, this method put the conduction edge about 3 eV too low for MgO, and 1.5 eV too high for an oxide of Al and Ti, so it gives no barrier for electrons for insulators like those.", "against_photoemission": "This very pair wasn't compared. In the check's Al₂O₃ on 4H-SiC, the insulator's conduction edge over the channel's valence edge is 0.82 eV below one group's measured value, and the barrier for holes is 0.71 eV above one group's measured value. In the check's Al₂Hf₂O₇ on 4H-SiC, the insulator's conduction edge over the channel's valence edge is 0.24 eV below one group's measured value, and the barrier for holes is 1.01 eV above one group's measured value. Nitrogen moves the valence edge, and this design may miss by another amount.", "quench_ps": 13.8, "partly_crystallised": false, "strongest_bragg_peak_of_the_cations": 0.302, "barriers_ev": {"electrons": null, "holes": 2.15}, "r2scan_gap_at_one_k_point_ev": 1.976, "largest_force_left_ev_angstrom": 0.059, "structure_from_learned_potential": {"lattice_angstrom": [[9.228, 5.328, 0.0], [-9.228, 5.328, 0.0], [0.0, 0.0, 45.121]], "sites_fractional": [["Si", 0.9972, 0.5028, 0.6063], ["Si", 0.1665, 0.8401, 0.606], ["Si", 0.0029, 0.0061, 0.6077], ["Si", 0.1694, 0.3393, 0.6064], ["Si", 0.3329, 0.6696, 0.6065], ["Si", 0.337, 0.1719, 0.6088], ["Si", 0.4993, 0.507, 0.6077], ["Si", 0.6649, 0.8348, 0.6094], ["Si", 0.4987, 0.0042, 0.6075], ["Si", 0.6673, 0.3396, 0.608], ["Si", 0.8296, 0.6652, 0.6062], ["Si", 0.8378, 0.1717, 0.6073], ["C", 0.1657, 0.6707, 0.5935], ["C", 0.3342, 0.0043, 0.5931], ["C", 0.1692, 0.1714, 0.5936], ["C", 0.3346, 0.5047, 0.5927], ["C", 0.5007, 0.8379, 0.5942], ["C", 0.5018, 0.34, 0.5943], ["C", 0.6659, 0.6705, 0.5938], ["C", 0.8326, 0.0014, 0.5946], ["C", 0.6672, 0.171, 0.5946], ["C", 0.8315, 0.5011, 0.5926], ["C", 0.9974, 0.8351, 0.5936], ["C", 0.002, 0.338, 0.593], ["Si", 0.1665, 0.6673, 0.5514], ["Si", 0.3336, 0.0009, 0.5514], ["Si", 0.1672, 0.1674, 0.5518], ["Si", 0.3337, 0.5005, 0.5512], ["Si", 0.5004, 0.8344, 0.5518], ["Si", 0.5002, 0.3345, 0.552], ["Si", 0.6663, 0.6674, 0.5516], ["Si", 0.8329, 0.9998, 0.5521], ["Si", 0.6665, 0.1675, 0.5519], ["Si", 0.8326, 0.4997, 0.551], ["Si", 0.9994, 0.8337, 0.5515], ["Si", 0.0003, 0.3339, 0.5513], ["C", 0.1667, 0.5, 0.5377], ["C", 0.3333, 0.8333, 0.5377], ["C", 0.1667, 1.0, 0.5377], ["C", 0.3333, 0.3333, 0.5377], ["C", 0.5, 0.6667, 0.5377], ["C", 0.5, 0.1667, 0.5377], ["C", 0.6667, 0.5, 0.5377], ["C", 0.8333, 0.8333, 0.5377], ["C", 0.6667, 1.0, 0.5377], ["C", 0.8333, 0.3333, 0.5377], ["C", 0.0, 0.6667, 0.5377], ["C", 0.0, 0.1667, 0.5377], ["Si", 0.1667, 0.5, 0.4957], ["Si", 0.3333, 0.8333, 0.4957], ["Si", 0.1667, 1.0, 0.4957], ["Si", 0.3333, 0.3333, 0.4957], ["Si", 0.5, 0.6667, 0.4957], ["Si", 0.5, 0.1667, 0.4957], ["Si", 0.6667, 0.5, 0.4957], ["Si", 0.8333, 0.8333, 0.4957], ["Si", 0.6667, 1.0, 0.4957], ["Si", 0.8333, 0.3333, 0.4957], ["Si", 0.0, 0.6667, 0.4957], ["Si", 0.0, 0.1667, 0.4957], ["C", 0.1667, 0.6667, 0.4818], ["C", 0.3333, 0.0, 0.4818], ["C", 0.1667, 0.1667, 0.4818], ["C", 0.3333, 0.5, 0.4818], ["C", 0.5, 0.8333, 0.4818], ["C", 0.5, 0.3333, 0.4818], ["C", 0.6667, 0.6667, 0.4818], ["C", 0.8333, 0.0, 0.4818], ["C", 0.6667, 0.1667, 0.4818], ["C", 0.8333, 0.5, 0.4818], ["C", 0.0, 0.8333, 0.4818], ["C", 0.0, 0.3333, 0.4818], ["Si", 0.1667, 0.6667, 0.4399], ["Si", 0.3333, 0.0, 0.4399], ["Si", 0.1667, 0.1667, 0.4399], ["Si", 0.3333, 0.5, 0.4399], ["Si", 0.5, 0.8333, 0.4399], ["Si", 0.5, 0.3333, 0.4399], ["Si", 0.6667, 0.6667, 0.4399], ["Si", 0.8333, 0.0, 0.4399], ["Si", 0.6667, 0.1667, 0.4399], ["Si", 0.8333, 0.5, 0.4399], ["Si", 0.0, 0.8333, 0.4399], ["Si", 0.0, 0.3333, 0.4399], ["C", 1.0, 0.5, 0.4261], ["C", 0.1667, 0.8333, 0.4261], ["C", 0.0, 0.0, 0.4261], ["C", 0.1667, 0.3333, 0.4261], ["C", 0.3333, 0.6667, 0.4261], ["C", 0.3333, 0.1667, 0.4261], ["C", 0.5, 0.5, 0.4261], ["C", 0.6667, 0.8333, 0.4261], ["C", 0.5, 1.0, 0.4261], ["C", 0.6667, 0.3333, 0.4261], ["C", 0.8333, 0.6667, 0.4261], ["C", 0.8333, 0.1667, 0.4261], ["Si", 1.0, 0.5, 0.3841], ["Si", 0.1667, 0.8333, 0.3841], ["Si", 0.0, 0.0, 0.3841], ["Si", 0.1667, 0.3333, 0.3841], ["Si", 0.3333, 0.6667, 0.3841], ["Si", 0.3333, 0.1667, 0.3841], ["Si", 0.5, 0.5, 0.3841], ["Si", 0.6667, 0.8333, 0.3841], ["Si", 0.5, 1.0, 0.3841], ["Si", 0.6667, 0.3333, 0.3841], ["Si", 0.8333, 0.6667, 0.3841], ["Si", 0.8333, 0.1667, 0.3841], ["C", 0.1667, 0.6667, 0.3702], ["C", 0.3333, 0.0, 0.3702], ["C", 0.1667, 0.1667, 0.3702], ["C", 0.3333, 0.5, 0.3702], ["C", 0.5, 0.8333, 0.3702], ["C", 0.5, 0.3333, 0.3702], ["C", 0.6667, 0.6667, 0.3702], ["C", 0.8333, 0.0, 0.3702], ["C", 0.6667, 0.1667, 0.3702], ["C", 0.8333, 0.5, 0.3702], ["C", 0.0, 0.8333, 0.3702], ["C", 0.0, 0.3333, 0.3702], ["H", 0.1667, 0.6667, 0.3465], ["H", 0.3333, 0.0, 0.3465], ["H", 0.1667, 0.1667, 0.3465], ["H", 0.3333, 0.5, 0.3465], ["H", 0.5, 0.8333, 0.3465], ["H", 0.5, 0.3333, 0.3465], ["H", 0.6667, 0.6667, 0.3465], ["H", 0.8333, 0.0, 0.3465], ["H", 0.6667, 0.1667, 0.3465], ["H", 0.8333, 0.5, 0.3465], ["H", 0.0, 0.8333, 0.3465], ["H", 0.0, 0.3333, 0.3465], ["Si", 0.005, 0.5036, 0.0003], ["Si", 0.1662, 0.8376, 0.9995], ["Si", 0.0015, 0.001, 0.0005], ["Si", 0.1706, 0.3375, 0.9976], ["Si", 0.3298, 0.6661, 0.0022], ["Si", 0.3374, 0.1684, 0.9997], ["Si", 0.5032, 0.5011, 0.9956], ["Si", 0.6583, 0.8332, 0.998], ["Si", 0.4953, 0.9962, 0.9996], ["Si", 0.6706, 0.3357, 0.0004], ["Si", 0.8399, 0.6723, 0.0006], ["Si", 0.8371, 0.1704, 0.9996], ["C", 0.1661, 0.6713, 0.0145], ["C", 0.3331, 0.0011, 0.0139], ["C", 0.1687, 0.1689, 0.0127], ["C", 0.3368, 0.5009, 0.0128], ["C", 0.4984, 0.8335, 0.0144], ["C", 0.5027, 0.3362, 0.0132], ["C", 0.6676, 0.6699, 0.0118], ["C", 0.831, 0.9991, 0.0122], ["C", 0.6665, 0.1653, 0.0127], ["C", 0.8364, 0.5026, 0.0136], ["C", 0.0028, 0.8376, 0.0148], ["C", 0.0025, 0.3353, 0.0142], ["Si", 0.1663, 0.6675, 0.0561], ["Si", 0.3332, 0.0001, 0.0558], ["Si", 0.1672, 0.1675, 0.0553], ["Si", 0.3341, 0.4994, 0.0551], ["Si", 0.5002, 0.8334, 0.0561], ["Si", 0.5003, 0.3344, 0.0553], ["Si", 0.666, 0.6671, 0.0547], ["Si", 0.8326, 0.9994, 0.0553], ["Si", 0.6666, 0.1664, 0.0554], ["Si", 0.8338, 0.5003, 0.0557], ["Si", 0.0007, 0.8343, 0.0562], ["Si", 0.0007, 0.3337, 0.0556], ["C", 0.1667, 0.5, 0.0696], ["C", 0.3333, 0.8333, 0.0696], ["C", 0.1667, 1.0, 0.0696], ["C", 0.3333, 0.3333, 0.0696], ["C", 0.5, 0.6667, 0.0696], ["C", 0.5, 0.1667, 0.0696], ["C", 0.6667, 0.5, 0.0696], ["C", 0.8333, 0.8333, 0.0696], ["C", 0.6667, 1.0, 0.0696], ["C", 0.8333, 0.3333, 0.0696], ["C", 0.0, 0.6667, 0.0696], ["C", 0.0, 0.1667, 0.0696], ["Si", 0.1667, 0.5, 0.1116], ["Si", 0.3333, 0.8333, 0.1116], ["Si", 0.1667, 1.0, 0.1116], ["Si", 0.3333, 0.3333, 0.1116], ["Si", 0.5, 0.6667, 0.1116], ["Si", 0.5, 0.1667, 0.1116], ["Si", 0.6667, 0.5, 0.1116], ["Si", 0.8333, 0.8333, 0.1116], ["Si", 0.6667, 1.0, 0.1116], ["Si", 0.8333, 0.3333, 0.1116], ["Si", 0.0, 0.6667, 0.1116], ["Si", 0.0, 0.1667, 0.1116], ["C", 0.1667, 0.6667, 0.1256], ["C", 0.3333, 0.0, 0.1256], ["C", 0.1667, 0.1667, 0.1256], ["C", 0.3333, 0.5, 0.1256], ["C", 0.5, 0.8333, 0.1256], ["C", 0.5, 0.3333, 0.1256], ["C", 0.6667, 0.6667, 0.1256], ["C", 0.8333, 0.0, 0.1256], ["C", 0.6667, 0.1667, 0.1256], ["C", 0.8333, 0.5, 0.1256], ["C", 0.0, 0.8333, 0.1256], ["C", 0.0, 0.3333, 0.1256], ["Si", 0.1667, 0.6667, 0.1674], ["Si", 0.3333, 0.0, 0.1674], ["Si", 0.1667, 0.1667, 0.1674], ["Si", 0.3333, 0.5, 0.1674], ["Si", 0.5, 0.8333, 0.1674], ["Si", 0.5, 0.3333, 0.1674], ["Si", 0.6667, 0.6667, 0.1674], ["Si", 0.8333, 0.0, 0.1674], ["Si", 0.6667, 0.1667, 0.1674], ["Si", 0.8333, 0.5, 0.1674], ["Si", 0.0, 0.8333, 0.1674], ["Si", 0.0, 0.3333, 0.1674], ["C", 1.0, 0.5, 0.1812], ["C", 0.1667, 0.8333, 0.1812], ["C", 0.0, 0.0, 0.1812], ["C", 0.1667, 0.3333, 0.1812], ["C", 0.3333, 0.6667, 0.1812], ["C", 0.3333, 0.1667, 0.1812], ["C", 0.5, 0.5, 0.1812], ["C", 0.6667, 0.8333, 0.1812], ["C", 0.5, 1.0, 0.1812], ["C", 0.6667, 0.3333, 0.1812], ["C", 0.8333, 0.6667, 0.1812], ["C", 0.8333, 0.1667, 0.1812], ["Si", 1.0, 0.5, 0.2232], ["Si", 0.1667, 0.8333, 0.2232], ["Si", 0.0, 0.0, 0.2232], ["Si", 0.1667, 0.3333, 0.2232], ["Si", 0.3333, 0.6667, 0.2232], ["Si", 0.3333, 0.1667, 0.2232], ["Si", 0.5, 0.5, 0.2232], ["Si", 0.6667, 0.8333, 0.2232], ["Si", 0.5, 1.0, 0.2232], ["Si", 0.6667, 0.3333, 0.2232], ["Si", 0.8333, 0.6667, 0.2232], ["Si", 0.8333, 0.1667, 0.2232], ["C", 0.1667, 0.6667, 0.2372], ["C", 0.3333, 0.0, 0.2372], ["C", 0.1667, 0.1667, 0.2372], ["C", 0.3333, 0.5, 0.2372], ["C", 0.5, 0.8333, 0.2372], ["C", 0.5, 0.3333, 0.2372], ["C", 0.6667, 0.6667, 0.2372], ["C", 0.8333, 0.0, 0.2372], ["C", 0.6667, 0.1667, 0.2372], ["C", 0.8333, 0.5, 0.2372], ["C", 0.0, 0.8333, 0.2372], ["C", 0.0, 0.3333, 0.2372], ["H", 0.1667, 0.6667, 0.2609], ["H", 0.3333, 0.0, 0.2609], ["H", 0.1667, 0.1667, 0.2609], ["H", 0.3333, 0.5, 0.2609], ["H", 0.5, 0.8333, 0.2609], ["H", 0.5, 0.3333, 0.2609], ["H", 0.6667, 0.6667, 0.2609], ["H", 0.8333, 0.0, 0.2609], ["H", 0.6667, 0.1667, 0.2609], ["H", 0.8333, 0.5, 0.2609], ["H", 0.0, 0.8333, 0.2609], ["H", 0.0, 0.3333, 0.2609], ["O", 0.955, 0.1188, 0.9105], ["Al", 0.1917, 0.2909, 0.7214], ["O", 0.8239, 0.0813, 0.8094], ["O", 0.4298, 0.0625, 0.8022], ["O", 0.323, 0.3642, 0.6913], ["O", 0.0028, 0.0045, 0.9626], ["Mg", 0.0347, 0.0025, 0.7569], ["Al", 0.1743, 0.506, 0.9424], ["Mg", 0.3086, 0.7441, 0.8811], ["O", 0.003, 0.5105, 0.7617], ["Al", 0.9227, 0.3498, 0.7854], ["Al", 0.1272, 0.7414, 0.8295], ["Mg", 0.8132, 0.9273, 0.8934], ["O", 0.6583, 0.5334, 0.6926], ["O", 0.2746, 0.4628, 0.8598], ["Mg", 0.2634, 0.1151, 0.7962], ["Al", 0.5148, 0.3278, 0.9477], ["Mg", 0.6016, 0.8241, 0.8469], ["O", 0.619, 0.7167, 0.8827], ["Mg", 0.8731, 0.8252, 0.8179], ["Al", 0.2009, 0.587, 0.7764], ["Al", 0.3799, 0.6195, 0.7279], ["Al", 0.2469, 0.8638, 0.7237], ["O", 0.8418, 0.3649, 0.6926], ["N", 0.2298, 0.1946, 0.7517], ["Mg", 0.6885, 0.1763, 0.6637], ["Al", 0.4536, 0.8075, 0.9426], ["O", 0.494, 0.52, 0.6449], ["O", 0.3279, 0.3084, 0.8141], ["O", 0.1452, 0.9406, 0.9102], ["O", 0.6241, 0.8204, 0.9603], ["O", 0.1564, 0.1416, 0.8594], ["O", 0.6753, 0.3349, 0.9635], ["N", 0.0992, 0.402, 0.8017], ["Mg", 0.4305, 0.5496, 0.8924], ["O", 0.6643, 0.0507, 0.6977], ["O", 0.3361, 0.6411, 0.915], ["Al", 0.7526, 0.035, 0.7736], ["O", 0.1668, 0.8499, 0.6431], ["Al", 0.0068, 0.8509, 0.9412], ["O", 0.8528, 0.1766, 0.963], ["O", 0.3733, 0.0056, 0.7475], ["O", 0.9255, 0.8691, 0.8608], ["Mg", 0.7831, 0.6778, 0.8797], ["Al", 0.5832, 0.3278, 0.8778], ["Al", 0.3659, 0.1604, 0.733], ["O", 0.5139, 0.2613, 0.9125], ["Mg", 0.6921, 0.6858, 0.9454], ["Al", 0.787, 0.4903, 0.8264], ["O", 0.8188, 0.825, 0.6905], ["Mg", 0.1636, 0.6761, 0.6651], ["O", 0.5505, 0.1524, 0.861], ["Al", 0.8382, 0.5049, 0.6682], ["O", 0.4328, 0.8538, 0.8467], ["O", 0.0178, 0.5074, 0.9641], ["Mg", 0.3292, 0.0039, 0.937], ["O", 0.941, 0.668, 0.816], ["O", 0.7495, 0.4852, 0.8651], ["O", 0.4711, 0.9665, 0.9636], ["O", 0.5336, 0.6123, 0.7457], ["N", 0.6559, 0.7281, 0.8135], ["Mg", 0.9732, 0.8283, 0.6624], ["Mg", 0.7728, 0.1763, 0.8403], ["O", 0.4949, 0.0103, 0.645], ["O", 0.8514, 0.7898, 0.9167], ["O", 0.1322, 0.6169, 0.8535], ["N", 0.5212, 0.4955, 0.9575], ["O", 0.3601, 0.1706, 0.9632], ["Al", 0.4121, 0.0012, 0.8394], ["O", 0.9859, 0.5065, 0.6427], ["N", 0.2921, 0.7248, 0.7427], ["O", 0.1768, 0.3509, 0.6431], ["Al", 0.3183, 0.5114, 0.6676], ["Mg", 0.9738, 0.6759, 0.7706], ["O", 0.3685, 0.5971, 0.7897], ["Mg", 0.6981, 0.2275, 0.7235], ["O", 0.3158, 0.666, 0.9659], ["Al", 0.938, 0.2608, 0.8945], ["O", 0.6485, 0.818, 0.6458], ["Al", 0.552, 0.7157, 0.781], ["N", 0.1634, 0.3385, 0.9598], ["Al", 0.3869, 0.887, 0.7737], ["Al", 0.296, 0.3124, 0.8524], ["O", 0.8097, 0.3449, 0.8149], ["Al", 0.1204, 0.4512, 0.8419], ["Mg", 0.4906, 0.3575, 0.6702], ["O", 0.7718, 0.2107, 0.7631], ["Mg", 0.0469, 0.5227, 0.7188], ["Mg", 0.5067, 0.865, 0.6758], ["O", 0.2165, 0.7579, 0.7952], ["O", 0.8489, 0.1846, 0.6431], ["Mg", 0.2623, 0.3779, 0.7805], ["O", 0.0354, 0.1917, 0.6981], ["O", 0.7929, 0.6086, 0.7497], ["O", 0.8487, 0.9907, 0.7484], ["O", 0.3259, 0.6607, 0.6427], ["Al", 0.6072, 0.07, 0.892], ["O", 0.2224, 0.4492, 0.7406], ["O", 0.6775, 0.3515, 0.6457], ["Mg", 0.603, 0.2667, 0.7825], ["O", 0.7101, 0.0128, 0.8703], ["Mg", 0.8904, 0.7302, 0.7174], ["O", 0.7604, 0.2335, 0.9036], ["O", 0.2736, 0.0584, 0.6995], ["O", 0.0379, 0.4179, 0.9143], ["O", 0.8645, 0.6977, 0.9649], ["Mg", 0.8343, 0.0148, 0.7052], ["Al", 0.6476, 0.6843, 0.6734], ["N", 0.3468, 0.1699, 0.6461], ["O", 0.4718, 0.3999, 0.8666], ["Mg", 0.8477, 0.3489, 0.9419], ["Mg", 0.1734, 0.1762, 0.6666], ["O", 0.4528, 0.925, 0.9097], ["O", 0.6315, 0.4324, 0.8056], ["O", 0.0489, 0.9956, 0.8005], ["O", 0.1681, 0.5145, 0.6871], ["O", 0.984, 0.6595, 0.6889], ["O", 0.4719, 0.6656, 0.6911], ["O", 0.0161, 0.0091, 0.6437], ["O", 0.8211, 0.6502, 0.643], ["O", 0.3153, 0.853, 0.6874], ["Mg", 0.0017, 0.3308, 0.6698], ["Al", 0.0078, 0.1677, 0.9475], ["Mg", 0.5221, 0.5105, 0.8223], ["Mg", 0.0153, 0.1379, 0.8261], ["N", 0.5561, 0.304, 0.7371], ["Al", 0.6223, 0.5026, 0.7342], ["Al", 0.3237, 0.0027, 0.665], ["O", 0.0744, 0.8391, 0.7401], ["O", 0.2163, 0.9168, 0.8483], ["Al", 0.1095, 0.9694, 0.8733], ["O", 0.1579, 0.8537, 0.9629], ["O", 0.9754, 0.2812, 0.8562], ["O", 0.5628, 0.8942, 0.7746]]}, "structure_after_r2scan": {"lattice_angstrom": [[9.228, 5.328, 0.0], [-9.228, 5.328, 0.0], [0.0, 0.0, 45.121]], "sites_fractional": [["Si", 0.9962, 0.4995, 0.6066], ["Si", 0.1658, 0.8364, 0.6062], ["Si", 0.0021, 0.0028, 0.6081], ["Si", 0.1686, 0.3358, 0.6066], ["Si", 0.3322, 0.666, 0.607], ["Si", 0.3365, 0.168, 0.6089], ["Si", 0.4988, 0.5035, 0.6077], ["Si", 0.6644, 0.8313, 0.6095], ["Si", 0.4976, 0.0003, 0.6077], ["Si", 0.6666, 0.3361, 0.608], ["Si", 0.8285, 0.6622, 0.6064], ["Si", 0.8371, 0.1682, 0.6075], ["C", 0.1653, 0.6676, 0.5938], ["C", 0.3333, 0.0006, 0.5931], ["C", 0.1683, 0.1684, 0.5938], ["C", 0.3339, 0.5016, 0.5929], ["C", 0.4999, 0.8345, 0.5944], ["C", 0.5013, 0.3371, 0.5943], ["C", 0.6653, 0.6676, 0.5937], ["C", 0.8322, 0.9986, 0.5947], ["C", 0.6665, 0.1677, 0.5947], ["C", 0.831, 0.4987, 0.5927], ["C", 0.9969, 0.8323, 0.5938], ["C", 0.0013, 0.3352, 0.5932], ["Si", 0.1665, 0.6668, 0.5516], ["Si", 0.3334, 0.0001, 0.5515], ["Si", 0.167, 0.1669, 0.5519], ["Si", 0.3336, 0.5, 0.5513], ["Si", 0.5002, 0.8337, 0.552], ["Si", 0.5002, 0.3341, 0.552], ["Si", 0.6662, 0.6669, 0.5517], ["Si", 0.8329, 0.9993, 0.5522], ["Si", 0.6664, 0.1668, 0.552], ["Si", 0.8325, 0.4994, 0.5512], ["Si", 0.9992, 0.8332, 0.5516], ["Si", 0.0003, 0.3335, 0.5514], ["C", 0.1667, 0.5, 0.5377], ["C", 0.3333, 0.8333, 0.5377], ["C", 0.1667, 1.0, 0.5377], ["C", 0.3333, 0.3333, 0.5377], ["C", 0.5, 0.6667, 0.5377], ["C", 0.5, 0.1667, 0.5377], ["C", 0.6667, 0.5, 0.5377], ["C", 0.8333, 0.8333, 0.5377], ["C", 0.6667, 1.0, 0.5377], ["C", 0.8333, 0.3333, 0.5377], ["C", 0.0, 0.6667, 0.5377], ["C", 0.0, 0.1667, 0.5377], ["Si", 0.1667, 0.5, 0.4957], ["Si", 0.3333, 0.8333, 0.4957], ["Si", 0.1667, 1.0, 0.4957], ["Si", 0.3333, 0.3333, 0.4957], ["Si", 0.5, 0.6667, 0.4957], ["Si", 0.5, 0.1667, 0.4957], ["Si", 0.6667, 0.5, 0.4957], ["Si", 0.8333, 0.8333, 0.4957], ["Si", 0.6667, 1.0, 0.4957], ["Si", 0.8333, 0.3333, 0.4957], ["Si", 0.0, 0.6667, 0.4957], ["Si", 0.0, 0.1667, 0.4957], ["C", 0.1667, 0.6667, 0.4818], ["C", 0.3333, 0.0, 0.4818], ["C", 0.1667, 0.1667, 0.4818], ["C", 0.3333, 0.5, 0.4818], ["C", 0.5, 0.8333, 0.4818], ["C", 0.5, 0.3333, 0.4818], ["C", 0.6667, 0.6667, 0.4818], ["C", 0.8333, 0.0, 0.4818], ["C", 0.6667, 0.1667, 0.4818], ["C", 0.8333, 0.5, 0.4818], ["C", 0.0, 0.8333, 0.4818], ["C", 0.0, 0.3333, 0.4818], ["Si", 0.1667, 0.6667, 0.4399], ["Si", 0.3333, 0.0, 0.4399], ["Si", 0.1667, 0.1667, 0.4399], ["Si", 0.3333, 0.5, 0.4399], ["Si", 0.5, 0.8333, 0.4399], ["Si", 0.5, 0.3333, 0.4399], ["Si", 0.6667, 0.6667, 0.4399], ["Si", 0.8333, 0.0, 0.4399], ["Si", 0.6667, 0.1667, 0.4399], ["Si", 0.8333, 0.5, 0.4399], ["Si", 0.0, 0.8333, 0.4399], ["Si", 0.0, 0.3333, 0.4399], ["C", 1.0, 0.5, 0.4261], ["C", 0.1667, 0.8333, 0.4261], ["C", 0.0, 0.0, 0.4261], ["C", 0.1667, 0.3333, 0.4261], ["C", 0.3333, 0.6667, 0.4261], ["C", 0.3333, 0.1667, 0.4261], ["C", 0.5, 0.5, 0.4261], ["C", 0.6667, 0.8333, 0.4261], ["C", 0.5, 1.0, 0.4261], ["C", 0.6667, 0.3333, 0.4261], ["C", 0.8333, 0.6667, 0.4261], ["C", 0.8333, 0.1667, 0.4261], ["Si", 1.0, 0.5, 0.3841], ["Si", 0.1667, 0.8333, 0.3841], ["Si", 0.0, 0.0, 0.3841], ["Si", 0.1667, 0.3333, 0.3841], ["Si", 0.3333, 0.6667, 0.3841], ["Si", 0.3333, 0.1667, 0.3841], ["Si", 0.5, 0.5, 0.3841], ["Si", 0.6667, 0.8333, 0.3841], ["Si", 0.5, 1.0, 0.3841], ["Si", 0.6667, 0.3333, 0.3841], ["Si", 0.8333, 0.6667, 0.3841], ["Si", 0.8333, 0.1667, 0.3841], ["C", 0.1667, 0.6667, 0.3702], ["C", 0.3333, 0.0, 0.3702], ["C", 0.1667, 0.1667, 0.3702], ["C", 0.3333, 0.5, 0.3702], ["C", 0.5, 0.8333, 0.3702], ["C", 0.5, 0.3333, 0.3702], ["C", 0.6667, 0.6667, 0.3702], ["C", 0.8333, 0.0, 0.3702], ["C", 0.6667, 0.1667, 0.3702], ["C", 0.8333, 0.5, 0.3702], ["C", 0.0, 0.8333, 0.3702], ["C", 0.0, 0.3333, 0.3702], ["H", 0.1667, 0.6667, 0.3465], ["H", 0.3333, 0.0, 0.3465], ["H", 0.1667, 0.1667, 0.3465], ["H", 0.3333, 0.5, 0.3465], ["H", 0.5, 0.8333, 0.3465], ["H", 0.5, 0.3333, 0.3465], ["H", 0.6667, 0.6667, 0.3465], ["H", 0.8333, 0.0, 0.3465], ["H", 0.6667, 0.1667, 0.3465], ["H", 0.8333, 0.5, 0.3465], ["H", 0.0, 0.8333, 0.3465], ["H", 0.0, 0.3333, 0.3465], ["Si", 0.0033, 0.5, 0.0003], ["Si", 0.165, 0.834, 1.0], ["Si", 0.0003, 0.9971, 0.0007], ["Si", 0.169, 0.3336, 0.9979], ["Si", 0.3283, 0.6628, 0.0022], ["Si", 0.3359, 0.1646, 0.0001], ["Si", 0.5021, 0.4973, 0.9958], ["Si", 0.6575, 0.8296, 0.9984], ["Si", 0.4939, 0.9926, 0.9998], ["Si", 0.6699, 0.3324, 0.0005], ["Si", 0.8388, 0.669, 0.0009], ["Si", 0.836, 0.1666, 0.9999], ["C", 0.1649, 0.6678, 0.0146], ["C", 0.3324, 0.9981, 0.0142], ["C", 0.1677, 0.1654, 0.013], ["C", 0.3356, 0.4983, 0.0129], ["C", 0.4971, 0.8302, 0.0145], ["C", 0.5018, 0.3328, 0.0134], ["C", 0.6666, 0.6666, 0.012], ["C", 0.8303, 0.9959, 0.0125], ["C", 0.6656, 0.1621, 0.0127], ["C", 0.8352, 0.4997, 0.0137], ["C", 0.0015, 0.8344, 0.0151], ["C", 0.0013, 0.3324, 0.0143], ["Si", 0.1659, 0.6669, 0.056], ["Si", 0.333, 0.9995, 0.0558], ["Si", 0.167, 0.1668, 0.0553], ["Si", 0.3339, 0.499, 0.055], ["Si", 0.4998, 0.8328, 0.056], ["Si", 0.5002, 0.3338, 0.0553], ["Si", 0.6658, 0.6665, 0.0548], ["Si", 0.8324, 0.9987, 0.0553], ["Si", 0.6663, 0.1657, 0.0553], ["Si", 0.8337, 0.4998, 0.0557], ["Si", 0.0006, 0.8339, 0.0563], ["Si", 0.0005, 0.3333, 0.0556], ["C", 0.1667, 0.5, 0.0696], ["C", 0.3333, 0.8333, 0.0696], ["C", 0.1667, 1.0, 0.0696], ["C", 0.3333, 0.3333, 0.0696], ["C", 0.5, 0.6667, 0.0696], ["C", 0.5, 0.1667, 0.0696], ["C", 0.6667, 0.5, 0.0696], ["C", 0.8333, 0.8333, 0.0696], ["C", 0.6667, 1.0, 0.0696], ["C", 0.8333, 0.3333, 0.0696], ["C", 0.0, 0.6667, 0.0696], ["C", 0.0, 0.1667, 0.0696], ["Si", 0.1667, 0.5, 0.1116], ["Si", 0.3333, 0.8333, 0.1116], ["Si", 0.1667, 1.0, 0.1116], ["Si", 0.3333, 0.3333, 0.1116], ["Si", 0.5, 0.6667, 0.1116], ["Si", 0.5, 0.1667, 0.1116], ["Si", 0.6667, 0.5, 0.1116], ["Si", 0.8333, 0.8333, 0.1116], ["Si", 0.6667, 1.0, 0.1116], ["Si", 0.8333, 0.3333, 0.1116], ["Si", 0.0, 0.6667, 0.1116], ["Si", 0.0, 0.1667, 0.1116], ["C", 0.1667, 0.6667, 0.1256], ["C", 0.3333, 0.0, 0.1256], ["C", 0.1667, 0.1667, 0.1256], ["C", 0.3333, 0.5, 0.1256], ["C", 0.5, 0.8333, 0.1256], ["C", 0.5, 0.3333, 0.1256], ["C", 0.6667, 0.6667, 0.1256], ["C", 0.8333, 0.0, 0.1256], ["C", 0.6667, 0.1667, 0.1256], ["C", 0.8333, 0.5, 0.1256], ["C", 0.0, 0.8333, 0.1256], ["C", 0.0, 0.3333, 0.1256], ["Si", 0.1667, 0.6667, 0.1674], ["Si", 0.3333, 0.0, 0.1674], ["Si", 0.1667, 0.1667, 0.1674], ["Si", 0.3333, 0.5, 0.1674], ["Si", 0.5, 0.8333, 0.1674], ["Si", 0.5, 0.3333, 0.1674], ["Si", 0.6667, 0.6667, 0.1674], ["Si", 0.8333, 0.0, 0.1674], ["Si", 0.6667, 0.1667, 0.1674], ["Si", 0.8333, 0.5, 0.1674], ["Si", 0.0, 0.8333, 0.1674], ["Si", 0.0, 0.3333, 0.1674], ["C", 1.0, 0.5, 0.1812], ["C", 0.1667, 0.8333, 0.1812], ["C", 0.0, 0.0, 0.1812], ["C", 0.1667, 0.3333, 0.1812], ["C", 0.3333, 0.6667, 0.1812], ["C", 0.3333, 0.1667, 0.1812], ["C", 0.5, 0.5, 0.1812], ["C", 0.6667, 0.8333, 0.1812], ["C", 0.5, 1.0, 0.1812], ["C", 0.6667, 0.3333, 0.1812], ["C", 0.8333, 0.6667, 0.1812], ["C", 0.8333, 0.1667, 0.1812], ["Si", 1.0, 0.5, 0.2232], ["Si", 0.1667, 0.8333, 0.2232], ["Si", 0.0, 0.0, 0.2232], ["Si", 0.1667, 0.3333, 0.2232], ["Si", 0.3333, 0.6667, 0.2232], ["Si", 0.3333, 0.1667, 0.2232], ["Si", 0.5, 0.5, 0.2232], ["Si", 0.6667, 0.8333, 0.2232], ["Si", 0.5, 1.0, 0.2232], ["Si", 0.6667, 0.3333, 0.2232], ["Si", 0.8333, 0.6667, 0.2232], ["Si", 0.8333, 0.1667, 0.2232], ["C", 0.1667, 0.6667, 0.2372], ["C", 0.3333, 0.0, 0.2372], ["C", 0.1667, 0.1667, 0.2372], ["C", 0.3333, 0.5, 0.2372], ["C", 0.5, 0.8333, 0.2372], ["C", 0.5, 0.3333, 0.2372], ["C", 0.6667, 0.6667, 0.2372], ["C", 0.8333, 0.0, 0.2372], ["C", 0.6667, 0.1667, 0.2372], ["C", 0.8333, 0.5, 0.2372], ["C", 0.0, 0.8333, 0.2372], ["C", 0.0, 0.3333, 0.2372], ["H", 0.1667, 0.6667, 0.2609], ["H", 0.3333, 0.0, 0.2609], ["H", 0.1667, 0.1667, 0.2609], ["H", 0.3333, 0.5, 0.2609], ["H", 0.5, 0.8333, 0.2609], ["H", 0.5, 0.3333, 0.2609], ["H", 0.6667, 0.6667, 0.2609], ["H", 0.8333, 0.0, 0.2609], ["H", 0.6667, 0.1667, 0.2609], ["H", 0.8333, 0.5, 0.2609], ["H", 0.0, 0.8333, 0.2609], ["H", 0.0, 0.3333, 0.2609], ["O", 0.9529, 0.1087, 0.9107], ["Al", 0.1931, 0.2809, 0.7216], ["O", 0.8308, 0.0658, 0.8082], ["O", 0.4277, 0.0385, 0.8025], ["O", 0.3235, 0.3586, 0.6914], ["O", 0.0012, 0.998, 0.9629], ["Mg", 0.0359, 0.9878, 0.7563], ["Al", 0.1709, 0.4964, 0.9424], ["Mg", 0.3038, 0.722, 0.8813], ["O", 0.0029, 0.4921, 0.7609], ["Al", 0.9227, 0.332, 0.785], ["Al", 0.1235, 0.7201, 0.8293], ["Mg", 0.8188, 0.917, 0.8928], ["O", 0.6607, 0.5227, 0.6922], ["O", 0.2724, 0.4422, 0.8599], ["Mg", 0.2646, 0.0957, 0.795], ["Al", 0.5133, 0.3214, 0.9481], ["Mg", 0.5967, 0.8001, 0.8476], ["O", 0.6139, 0.6947, 0.8835], ["Mg", 0.8724, 0.8074, 0.8179], ["Al", 0.2019, 0.567, 0.7753], ["Al", 0.3832, 0.6082, 0.7281], ["Al", 0.2475, 0.8432, 0.7248], ["O", 0.8388, 0.3552, 0.6926], ["N", 0.2297, 0.1813, 0.7517], ["Mg", 0.6871, 0.1693, 0.6639], ["Al", 0.4538, 0.8005, 0.9432], ["O", 0.4937, 0.514, 0.6451], ["O", 0.3211, 0.2847, 0.8143], ["O", 0.1439, 0.928, 0.9104], ["O", 0.6223, 0.8136, 0.9608], ["O", 0.1525, 0.1209, 0.8593], ["O", 0.6747, 0.33, 0.9637], ["N", 0.0985, 0.3826, 0.8013], ["Mg", 0.4256, 0.5292, 0.8936], ["O", 0.6634, 0.0404, 0.6974], ["O", 0.3296, 0.6219, 0.9153], ["Al", 0.7528, 0.0177, 0.7731], ["O", 0.1658, 0.8434, 0.6434], ["Al", 0.0058, 0.8438, 0.9417], ["O", 0.8517, 0.17, 0.9633], ["O", 0.3688, 0.9908, 0.748], ["O", 0.9237, 0.8483, 0.8608], ["Mg", 0.7796, 0.6596, 0.8803], ["Al", 0.5803, 0.3073, 0.8781], ["Al", 0.3637, 0.146, 0.7326], ["O", 0.5116, 0.2514, 0.9132], ["Mg", 0.6901, 0.6796, 0.9453], ["Al", 0.7841, 0.4689, 0.8265], ["O", 0.8176, 0.8147, 0.6906], ["Mg", 0.162, 0.6681, 0.6653], ["O", 0.5412, 0.1297, 0.8618], ["Al", 0.8327, 0.4972, 0.6681], ["O", 0.4304, 0.8333, 0.8477], ["O", 0.0148, 0.5006, 0.9641], ["Mg", 0.3275, 0.998, 0.9377], ["O", 0.9377, 0.6464, 0.8161], ["O", 0.7464, 0.4656, 0.8652], ["O", 0.4678, 0.9596, 0.9639], ["O", 0.5355, 0.5975, 0.7459], ["N", 0.655, 0.7073, 0.8143], ["Mg", 0.9736, 0.8221, 0.6627], ["Mg", 0.7777, 0.1556, 0.8393], ["O", 0.493, 0.0033, 0.6452], ["O", 0.8518, 0.7801, 0.9167], ["O", 0.1302, 0.597, 0.8533], ["N", 0.5204, 0.4896, 0.9579], ["O", 0.3589, 0.1655, 0.9637], ["Al", 0.4075, 0.9786, 0.8398], ["O", 0.9836, 0.5007, 0.643], ["N", 0.299, 0.7138, 0.7435], ["O", 0.1772, 0.3458, 0.6434], ["Al", 0.3178, 0.5048, 0.6679], ["Mg", 0.976, 0.659, 0.7707], ["O", 0.3688, 0.5796, 0.7902], ["Mg", 0.6953, 0.2127, 0.7236], ["O", 0.3132, 0.661, 0.9658], ["Al", 0.9358, 0.2496, 0.8943], ["O", 0.6477, 0.8113, 0.6459], ["Al", 0.5518, 0.698, 0.7818], ["N", 0.1612, 0.3311, 0.9601], ["Al", 0.3867, 0.871, 0.7742], ["Al", 0.2935, 0.2915, 0.8527], ["O", 0.809, 0.3251, 0.8147], ["Al", 0.1203, 0.4329, 0.8416], ["Mg", 0.4895, 0.3497, 0.6698], ["O", 0.7695, 0.193, 0.7629], ["Mg", 0.0259, 0.5043, 0.7172], ["Mg", 0.5047, 0.8552, 0.6752], ["O", 0.2126, 0.7382, 0.7951], ["O", 0.8474, 0.1788, 0.6433], ["Mg", 0.2643, 0.3612, 0.7805], ["O", 0.0357, 0.1841, 0.6983], ["O", 0.7945, 0.5912, 0.7495], ["O", 0.8496, 0.9752, 0.7477], ["O", 0.3254, 0.6555, 0.6433], ["Al", 0.6064, 0.0499, 0.8912], ["O", 0.2274, 0.4383, 0.7414], ["O", 0.6765, 0.3457, 0.6458], ["Mg", 0.6038, 0.2477, 0.7824], ["O", 0.7098, 0.9937, 0.8695], ["Mg", 0.8877, 0.7192, 0.7178], ["O", 0.7554, 0.216, 0.903], ["O", 0.2724, 0.0566, 0.6986], ["O", 0.0316, 0.4054, 0.9147], ["O", 0.8626, 0.6931, 0.9652], ["Mg", 0.8343, 0.0051, 0.7047], ["Al", 0.6485, 0.675, 0.6726], ["N", 0.3469, 0.1639, 0.646], ["O", 0.4693, 0.3784, 0.8663], ["Mg", 0.8441, 0.338, 0.9416], ["Mg", 0.175, 0.1692, 0.6669], ["O", 0.4562, 0.9079, 0.91], ["O", 0.6271, 0.4088, 0.8061], ["O", 0.0501, 0.9747, 0.7998], ["O", 0.1656, 0.5061, 0.6878], ["O", 0.9805, 0.6484, 0.6891], ["O", 0.4729, 0.6569, 0.6912], ["O", 0.0152, 0.0034, 0.6441], ["O", 0.8178, 0.6457, 0.6433], ["O", 0.3141, 0.8461, 0.688], ["Mg", 0.0027, 0.3227, 0.6693], ["Al", 0.0059, 0.1604, 0.9476], ["Mg", 0.521, 0.4898, 0.823], ["Mg", 0.024, 0.1257, 0.8238], ["N", 0.5546, 0.2887, 0.737], ["Al", 0.6227, 0.4875, 0.7342], ["Al", 0.3221, 0.9963, 0.6651], ["O", 0.075, 0.8218, 0.74], ["O", 0.2125, 0.8938, 0.8488], ["Al", 0.1074, 0.9495, 0.8731], ["O", 0.1563, 0.849, 0.9635], ["O", 0.9749, 0.2653, 0.8562], ["O", 0.5639, 0.8781, 0.7755]]}, "definitions": "The barrier for holes is the channel's valence edge less the insulator's, and that for electrons is the insulator's conduction edge less the channel's. By our own rule, the glass's valence edge passes over one filled level for every 20 anions, which in oxides usually puts it 0.2 to 0.7 eV under the highest, and with nitrogen can put it further. Its conduction edge passes over up to as many empty levels that are spread over fewer than ten atoms.", "run_times": ["r²SCAN and HSE06 on the channel's crystal (8 atoms): 8 s on 16 vCPUs (Intel Xeon).", "melt, quench and vibrations of the glass with PET-MAD, 6 runs (127 atoms): 1,495 to 3,050 s each on 4 vCPUs (AMD EPYC, Intel Xeon).", "r²SCAN relaxation of the glass in the DFT code, 6 runs (127 atoms): 108 to 503 s each on 16 vCPUs (Intel Xeon).", "levels of the glass in the DFT code, once with HSE06 and twice with dielectric-dependent PBE0, 6 runs (127 atoms): 316 to 411 s each on 16 vCPUs (Intel Xeon).", "melt and quench of the insulator on the channel with PET-MAD, 10 runs (302 atoms): 860 to 1,791 s each on 16 vCPUs (AMD EPYC, Intel Xeon).", "r²SCAN relaxation of the stack in the DFT code, 10 runs (398 atoms): 168 to 480 s each on 16 vCPUs (Intel Xeon)."]}